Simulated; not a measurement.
{"formula": "SrSbS2F", "space_group": "P-1", "property": "point defect", "of": {"defect": "Sn on Sb's site", "site": ["Sb", "2i", 0.2735, 0.5975, 0.6318]}, "method": {"name": "r²SCAN+rVV10 supercell at one k-point, searched from several starting structures in PBEsol, corrected for its size, and set against HSE06's band edges", "program": "VASP 6.6.1, with our DFT code for the band edges and the permittivity, and pydefect 0.10.1 for the correction", "known_error": "Twenty donors' levels were 0.15 eV from measured ones on average, but the seven deeper than 0.1 eV were 0.4 off and the worst 1.4, and localised holes were up to 0.8 eV too deep; formation energies were 0.5 eV off for Schottky and Frenkel pairs, nearly all in halides, and a like calculation of neutral oxygen vacancies was 0.8 eV off."}, "notes": ["Charges from +1 to −1 were calculated, in a supercell of 80 atoms whose images lie 11.7 Å apart. There, at one mean-value k-point, away from Γ, VASP relaxed eleven defect structures with PBEsol, and then, with r²SCAN+rVV10, the best at each charge that the defect held. A relaxation stops, often at its first step in the second functional, once it is predicted to gain under 4 meV more in the first or 8 meV in the second, and that gain is counted. One that runs out of steps may have up to 50 meV left. The size correction (after Kumagai and Oba) uses a static permittivity of 10.0 to 14.3 by axis. Of two sites it is on the one that is lowest at a charge of −1, by 0.03 eV in PBEsol. Its other charges were started only there, and on another site its levels may differ.", "The remaining notes are on the crystal's structure and ground state.", "The gap in r²SCAN+rVV10 is typically 20 to 30% too narrow, by our tests."], "caution": "Some of these results are doubtful; see the notes after them.", "structure": {"cell": {"a": 5.785, "b": 5.857, "c": 13.34, "alpha": 85.58, "beta": 86.12, "gamma": 89.84}, "sites": [["Sr", "2i", 0.2318, 0.4792, 0.106], ["Sr", "2i", 0.2682, 0.0162, 0.8939], ["Sb", "2i", 0.2295, 0.9635, 0.3688], ["Sb", "2i", 0.2735, 0.5975, 0.6318], ["S", "2i", 0.1599, 0.3813, 0.3772], ["S", "2i", 0.2186, 0.9615, 0.1909], ["S", "2i", 0.2809, 0.5278, 0.8093], ["S", "2i", 0.335, 0.0203, 0.6291], ["F", "2i", 0.0001, 0.2489, 0.9993], ["F", "2i", 0.5, 0.2516, 0.9992]], "relaxed_in": "r²SCAN+rVV10", "starting_structure": "a calculated one from the Open Quantum Materials Database"}, "values": {"host_band_gap_eV": 2.06, "stable_charges": [1, 0, -1], "transition_levels": [{"charges": "+1/0", "above_valence_band_eV": null, "below_conduction_band_eV": null}, {"charges": "0/-1", "above_valence_band_eV": 1.17, "below_conduction_band_eV": 0.89, "kind": "hole localised at the defect"}], "formation_energy_with_fermi_level_at_valence_band_top_eV": {"+1": -0.08, "0": 0.69, "-1": 1.86}, "formation_energy_with_fermi_level_in_mid_gap_eV": 0.69, "growth_for_these_energies": {"favours_the_defect": "most", "chemical_potentials_from_elements_at_0_K_eV": {"Sn": -0.4, "Sb": 0.0}, "in_equilibrium_with": ["solid SnS from the Materials Project", "solid Sr₂SnS₃F₂ from the Materials Project"]}, "unpaired_electrons": {"+1": 0, "0": 1, "-1": 0}}, "ground_state": {"method": "r²SCAN+rVV10", "program": "our DFT code", "energy_above_hull_meV_per_atom": 0, "magnetic_order": "none"}, "notes_on_the_results": {"notes": ["Aligned by the mean electrostatic potential, HSE06's valence-band top lies 0.31 eV below r²SCAN+rVV10's, and its conduction-band bottom 0.16 eV above r²SCAN+rVV10's, whose gap is 1.59 eV with the supercell's settings. These values leave out spin–orbit coupling, which hardly changes the ground state's gap. Unless it is said below, a deep level stays put while those edges move, so its depth changes by that edge's shift.", "The level (+1/0) isn't settled, since if the localised hole comes out too deep, it comes out too near the valence band. The crossing (+1/−1) doesn't depend on that, and lies 0.97 eV above the valence-band top. At the level (0/−1) the hole is localised on and around one Sn (one with 3 S neighbours). Its energy is taken from the orbital that it empties, in the distorted cell with that orbital filled, since r²SCAN would spread it out, and moves with the valence-band top from r²SCAN to HSE06. In our tests holes that spread this far over their neighbours came out 0.2 to 0.3 eV too deep in a cell of the usual size.", "At a charge of −1, it has 3 S at 2.45 to 2.71 Å, where Sb had 3 S at 2.38 to 2.52 Å. At a charge of +1, it has 4 S at 2.29 to 2.52 Å, where Sb had 3 S at 2.38 to 2.52 Å, and lies 1.5 Å off the site. At a charge of 0 the defect has the localised hole. 40% of its orbital is on one Sn, with 37% in all on three S nearby. The Sn's 3 bonds to S, of 2.45 to 2.71 Å, shorten by between 0.07 and 0.19 Å. The Sn moves 0.26 Å relative to those neighbours.", "The following capture's numbers are only for information, and aren't settled, since the carrier is loosely trapped, and in GaN such a one's emission came out 0.8 eV too low. At a charge of 0 the defect can capture an electron from the conduction-band bottom, which frees 0.89 eV. The atoms then move, by 3.4 amu^½ Å in mass-weighted distance, and give 0.45 eV to phonons, so the emission peaks at 0.44 eV. Of that relaxation, 0.13 eV is the correction for the cell's size, mostly for the ions' polarisation beyond it. The motion and its forces are only those within the cell. By the forces that set off that motion, the phonons' mean energy is 29 meV, and so the Huang–Rhys factor is 16. That makes the band 0.27 eV wide at half its height in the cold, and 0.38 eV at 300 K. The two states' parabolas cross 0.11 eV up, which is the classical barrier to capture without light. Any error in HSE06's gap passes into these energies.", "By this method a hole also traps itself in the perfect crystal, by 0.18 eV, so no more than the rest of its depth binds it to the defect.", "These numbers aren't settled, and are only for information. Counted from the valence-band top, the runs put the level (+1/0) at 0.77 eV.", "F₂ is taken as no richer than at 1000 K and 1 bar, and all else is at 0 K. With the Fermi level less than 0.08 eV above the valence-band top, or less than 0.20 eV below the conduction-band bottom, its energy is below zero, so it would form until it had pushed the Fermi level back.", "The charge 0 is stable by only 0.20 eV, which is within this method's error, so it may not be stable at all. Only the nearest neighbours are listed, so longer bonds may be left out."]}, "run_times": {"this_property": ["Our DFT code, r²SCAN single point (20 atoms, 24 k-points): 19 s on 4 vCPUs (AMD EPYC).", "Our DFT code, r²SCAN single point (20 atoms, 100 k-points): 16 s on 16 vCPUs (AMD EPYC).", "Our DFT code, r²SCAN single point with band energies, 3 runs (20 atoms, 24 k-points): from 8 s (bands at 15 k-points) to 13 s (bands at 70 k-points) on 16 vCPUs (AMD EPYC), summing to 33 s.", "Our DFT code, HSE06 single point with band energies (20 atoms, 24 k-points, bands at 3 k-points): 2.0 min on 32 vCPUs (Intel Xeon).", "Our DFT code, r²SCAN single point with band energies (20 atoms, 50 k-points, bands at 4 k-points): 13 s on 16 vCPUs (Intel Xeon).", "Our DFT code, r²SCAN DFPT Γ-point phonons, permittivity and Born charges with their ground state (20 atoms, 36 k-points, further k-points of its own for the field's response): 4.0 min on 16 vCPUs (Intel Xeon).", "pydefect, finite-size charge corrections, 19 runs: 1 to 3 s each on 4 vCPUs, summing to 45 s.", "Its runs, timed or not, include those on the perfect crystal, and any on an element, but not those behind its hull of competing phases."]}}